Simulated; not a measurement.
{"formula": "SnRuIrO6", "space_group": "P4_2nm", "property": "band gap", "method": {"name": "HSE06, without phonons or spin–orbit coupling", "program": "The DFT code (and the DFT code for the ground state's spin–orbit coupling)", "known_error": "In our one test on a magnet of a 4d or 5d metal HSE06's gap was about 2 eV wider than the measured one, and in 44 magnetic insulators of 3d metals it missed by 0.7 eV on average."}, "notes": ["The least direct gap is taken within one spin.", "HSE06's band edges were sought on its k-mesh, at points where the ground state's bands lie at or near their edges, and where its own levels pointed to a narrower gap. So a place that symmetry doesn't fix is usually taken from those bands, and is only rough.", "Spin–orbit coupling, which is left out, may change this gap.", "Coordinates of k are in the reciprocal axes of the conventional cell.", "The remaining notes are on the crystal's structure and ground state.", "The magnetic orders were compared without spin–orbit coupling, which is strong on Ru and Ir, and can change which is lowest.", "r²SCAN can choose the wrong magnetic order, or give one to a crystal that really has none."], "caution": "Some of these results are doubtful; see the notes after them.", "values": {"band_gap_eV": 1.55, "gap_type": "between opposite spins", "valence_top_at": "near k = (0.2, 0, 0)", "conduction_bottom_at": "near k = (0.4, 0.4, 0)", "least_direct_gap_eV": 1.67, "least_direct_gap_at": "near k = (0.36, 0, 0)", "band_gap_with_spin_orbit_eV": null}, "structure": {"cell": {"a": 4.582, "c": 9.546}, "sites": [["Sn", "2a", 0, 0, 0], ["Ru", "2a", 0, 0, 0.3319], ["Ir", "2a", 0, 0, 0.6683], ["O", "4c", 0.1855, 0.1855, 0.4994], ["O", "4c", 0.1971, 0.1971, 0.1702], ["O", "4c", 0.1971, 0.1971, 0.8305]], "relaxed_in": "r²SCAN", "starting_structure": "a calculated one from the Alexandria database"}, "ground_state": {"method": "r²SCAN", "program": "The DFT code, and the DFT code for spin–orbit coupling, in r²SCAN's locally collinear form", "energy_above_hull_meV_per_atom": 66, "band_gap_eV": 0.2, "band_gap_with_spin_orbit_eV": 0.23, "magnetic_order": "ferrimagnetic", "kind_of_order_is_decided_in_this_method": false}, "notes_on_the_results": {"notes": ["The valence top is in the majority spin, and the conduction bottom in the other.", "HSE06 can hold up moments and open a false gap in a compound of a 4d or 5d metal that is really a metal, as many ruthenates and molybdates are.", "HSE06 with spin–orbit coupling isn't set up here for magnets. The change that the coupling makes in r²SCAN would leave a gap of 1.56 eV, but what it does to this partly filled shell there needn't hold in HSE06.", "The remaining notes are on the crystal's structure and ground state.", "The magnetic order is undecided, since the lowest states are too close to rank with confidence.", "The two runs' gaps are 0.23 eV with the coupling and 0.22 eV without it. The gap with the coupling is given as it stands, so its difference from the ground state's own gap includes the change of PAW data.", "With spin–orbit coupling, Ir's spin density can point many ways within each atom, and r²SCAN has no unique form for that. The run with it takes the locally collinear form, which follows the spin's direction at each point. The gap and Ir's spin can depend strongly on that choice, and on the code. The projected form, which is the DFT code's default and takes only the spin along one axis, tends to give narrower gaps, and the multicollinear form wider ones. None is known to be the most accurate."]}, "run_times": {"this_property": ["HSE06 single point with band energies (18 atoms, 75 k-points, bands at 10 k-points, spin-polarised): 72 s on 16 vCPUs (AMD EPYC)."]}}